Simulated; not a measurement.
{"formula": "CeS", "space_group": "Fm-3m", "property": "a first look at the mean thermal expansion and, from orthorhombic up, each axis's", "method": {"name": "quasi-harmonic phonons in a learned potential, starting from the crystal as relaxed in r²SCAN", "program": "the learned potential PET-OMat", "settings": {"potential": "PET-OMat"}, "run_in": "PET-OMat", "by_quantity": ["bulk modulus: PET-OMat, Reuss's bound at 300 K, on a structure that the potential relaxed and DFT didn't", "Grüneisen parameter, linear thermal expansion: PET-OMat, quasi-harmonic to first order, on a structure that the potential relaxed and DFT didn't, at 300 K", "heat capacity: PET-OMat, quasi-harmonic to first order, at constant pressure, on a structure that the potential relaxed and DFT didn't, at 300 K", "mean linear thermal expansion: PET-OMat, quasi-harmonic to first order, on a structure that the potential relaxed and DFT didn't"], "in_general": "The potential, not DFT, relaxes the crystal, whose phonons are calculated with it pulled and pushed. Grüneisen's relation gives the expansion, at the volume of 0 K. A potential's phonons can change erratically with strain. Which axis expands most is often wrong. The potential gives the forces and stresses. Our own scripts relax the crystal and take its compliance and force constants by finite differences, phonopy interpolates those, and the scripts sum over the modes.", "caveats": ["The ground state's runs didn't search the filling of the open d or f shell, so a state of lower energy, perhaps with a gap, may have been missed.", "This first-order formula was chosen here over the full quasi-harmonic one because it matched measured expansions better, and this crystal may have been among those compared."]}, "notes": ["Thermal expansion, quasi-harmonic to first order, in the learned potential PET-OMat, which learned PBE. The potential itself relaxed the crystal, to 23.07 Å³ per atom, and every value here is for that structure, which DFT didn't relax. The phonons are on a dense mesh, with the crystal pulled and pushed a little. It leaves out electrons, spins, defects, melting and other changes of phase, and any anharmonicity beyond the modes' shift with strain. PET-OMat takes no spins as input, and learned mostly from parallel ones."], "values": {"mean_linear_thermal_expansion_at_300_K_by_a_learned_potential_in_10⁻⁶/K": 10.3, "mean_linear_thermal_expansion_from_300_to_1000_K_by_a_learned_potential_in_10⁻⁶/K": 11.0, "mean_Grüneisen_parameter_at_300_K_by_a_learned_potential": 1.36, "thermal_pressure_coefficient_at_300_K_by_a_learned_potential_in_MPa/K": 2.25, "Reuss_bulk_modulus_at_300_K_by_a_learned_potential_in_GPa": "70.1 (and 75.1 at 0 K without vibrations)", "heat_capacity_at_constant_pressure_at_300_K_by_a_learned_potential_in_J/(K·mol_of_atoms)": 23.5, "thermal_expansion_along_a_at_300_K_by_a_learned_potential_in_10⁻⁶/K": 10.3, "thermal_expansion_along_b_at_300_K_by_a_learned_potential_in_10⁻⁶/K": 10.3, "thermal_expansion_along_c_at_300_K_by_a_learned_potential_in_10⁻⁶/K": 10.3}, "structure": {"cell": {"a": 5.808}, "sites": [["Ce", "4a", 0, 0, 0], ["S", "4b", 0.5, 0.5, 0.5]], "relaxed_in": "r²SCAN", "starting_structure": "a measured one from the Crystallography Open Database"}, "notes_on_the_results": {"notes": ["At 300 K the mean linear coefficient is 10.3 × 10⁻⁶/K. The mean coefficient is 5.8 at 100 K, 9.3 at 200 K, 10.7 at 400 K, 10.9 at 500 K, 11.1 at 700 K, 11.2 at 1000 K and 11.2 at 1300 K, and averages 11.0 from 300 to 1000 K. The modes and the stiffness are kept as at 0 K, so a real crystal's coefficient usually rises further when hot.", "At 300 K the coefficient is the mean Grüneisen parameter, 1.36, times the heat capacity, 1.66 J/(K cm³), over three times the bulk modulus, 72.8 GPa by Reuss's bound, all at the volume that zero-point motion gives at 0 K. The first two multiply to the thermal pressure coefficient, by which the pressure rises at fixed volume: 2.25 MPa/K.", "The lower half of the modes, at 98 cm⁻¹ on average and with 92% of their kinetic energy on Ce, have a Grüneisen parameter of 0.96, and add 3.9 × 10⁻⁶/K to the mean coefficient. For the upper half (264 cm⁻¹, 92% on S) those are 1.80 and 6.5.", "Zero-point motion changes the static crystal's volume by +0.50%, and warming to 300 K by a further +0.61%. That takes the bulk modulus from the static crystal's 75.1 GPa to 70.1. The heat capacity at 300 K is 23.2 J/(K·mol of atoms) at constant volume, and 23.5 at constant pressure."]}, "run_times": {"this_calculation": ["The learned potential PET-OMat, relaxation (2 atoms): 10 s on 4 vCPUs (AMD EPYC).", "The learned potential PET-OMat, relaxation, and quasi-harmonic phonons in supercells (2-atom unit cell): 22 s on 4 vCPUs (AMD EPYC).", "Together these used 2.1 vCPU-minutes."]}}